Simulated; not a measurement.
{"formula": "Ti2Rh2Au", "space_group": "P4/mbm", "property": "orbital make-up of the electronic states", "method": {"name": "r²SCAN, with Löwdin's projections of the states", "program": "our DFT code", "known_error": "In our tests on 61 crystals, our DFT code and VASP agreed within 0.05 eV on a centre and 1 point on a share nine times in ten, but another choice of orbitals often changes a share by 10 to 60% of itself, and typically moves a centre by 0.1 eV, or by 0.3 for an early metal's d and 0.7 for a metal's p."}, "notes": ["Our DFT code projects the states on free atoms' orbitals, made orthogonal by Löwdin's method, and our own script averages over energy, so counts and shares are approximate.", "A shell's centre is the mean energy of the middle 80% of its filled states, over all its element's atoms, and its marks are the means around their 10% and 90% points. Its count includes its share of the bonds, so a formally empty shell has one too.", "Energies are from the Fermi level, and states are counted down to −12 eV, or −17 for Ti 3d. A shell may have gaps between its marks, so its centre is a mean and needn't be a level. Weight in a distant band can pull a mark far out, and the centre too.", "Densities of states are of both spins, and are converged to about 5%, except beside narrow peaks and in dips. Those at the Fermi level are averaged over about 0.1 eV, so beside a steep edge they take in its tail.", "The rest of the states lies in shells that aren't named, such as most elements' outer s, or in no orbital, as between the atoms. Most metals' empty p shells aren't projected on, so their neighbours' counts and shares take in part of that weight.", "These states are calculated without spin–orbit coupling, which would split Au 5d."], "values": {"filled_shells": {"Ti 3d": {"electrons_per_atom": 2.8, "centre_eV": -2.33, "lower_mark_eV": -5.0, "upper_mark_eV": -0.2}, "Rh 4d": {"electrons_per_atom": 8.3, "centre_eV": -3.08, "lower_mark_eV": -5.0, "upper_mark_eV": -1.6}, "Au 5d": {"electrons_per_atom": 9.6, "centre_eV": -4.74, "lower_mark_eV": -5.7, "upper_mark_eV": -2.5}}, "states_at_the_fermi_level_per_eV_per_atom": 0.66, "mean_states_per_eV_per_atom_in_ranges_from_the_fermi_level": {"−1.5 to 0 eV": 0.57, "−0.3 to 0 eV": 0.74, "0 to 0.3 eV": 0.46, "0 to 1.5 eV": 0.81}, "shares_at_the_fermi_level_percent": {"Ti 3d": 64, "Rh 4d": 17, "Au 5d": 2, "the rest": 18}, "states_at_the_fermi_level_per_eV_per_atom_of_its_element": {"Ti 3d": 1.05, "Rh 4d": 0.27, "Au 5d": 0.058}}, "structure": {"cell": {"a": 7.261, "c": 2.95}, "sites": [["Ti", "4g", 0.1627, 0.6627, 0], ["Rh", "4h", 0.3639, 0.8639, 0.5], ["Au", "2b", 0, 0, 0.5]], "relaxed_in": "r²SCAN", "starting_structure": "a calculated one from the Alexandria database"}, "ground_state": {"method": "r²SCAN", "program": "our DFT code", "energy_above_hull_meV_per_atom": 57, "magnetic_order": "none"}, "notes_on_the_results": {"notes": ["Within 1.5 eV of the Fermi level the density of states, per eV and atom and averaged over about 0.1 eV, is highest (1.17) at +1.05 eV. Within 1.5 eV of the Fermi level it is lowest (0.37) at −1.25 eV."]}, "run_times": {"this_property": ["Our DFT code, r²SCAN single point with density of states (10 atoms, 300 k-points, 1,782-point k-mesh for the density of states): 21 s on 16 vCPUs (Intel Xeon)."]}}